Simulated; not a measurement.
{"material": "A free film of monoclinic (P2₁/c) Hf0.5Zr0.5O2 with (110) faces, 8 layers of cations thick, at its crystal's own lattice, with 1 × (O replaced by 2 F) on each face of the cell", "series": ["A free film of monoclinic (P2₁/c) Hf0.5Zr0.5O2 with (110) faces, 8 layers of cations thick, at its crystal's own lattice, with both faces ended alike. What changes is the ending.", "A free film of a compound in the phase monoclinic (P2₁/c) with (110) faces, 8 layers of cations thick, at its crystal's own lattice, with 1 × (O replaced by 2 F) on each face of the cell. What changes is the compound.", "A free film of Hf0.5Zr0.5O2 with faces that come from the fluorite cube's {110}, 8 layers of cations thick, at its crystal's own lattice, with 1 × (O replaced by 2 F) on each face of the cell. What changes is the phase and its face.", "A free film of monoclinic (P2₁/c) Hf0.5Zr0.5O2 with (110) faces, 8 layers of cations thick, at its crystal's own lattice, with n × (O replaced by 2 F) on each face of the cell. What changes is the number n."], "method": "Plane-wave PAW DFT in VASP 6.6.1, with static nuclei and a 600 eV cutoff, on a neutral periodic film of Zr8Hf8O30F4 with 14 Å of vacuum and a dipole correction. It was cut from the crystal's r²SCAN+rVV10 structure (indexed on a cell of 5.109, 5.208 and 5.269 Å at 90.0°, 99.2° and 90.0°), with a face of 5.269 × 7.295 Å at 96.4°. Hf and Zr fill alternate planes, which cross the film. Energies are on a 2×1 k-mesh that is shifted off Γ. Levels are on a 2×2 one with Γ, which can miss a band's edge, and so are HSE06's energies, as differences from r²SCAN+rVV10's. One-shot HSE06 is HSE06's energy and levels on r²SCAN+rVV10's orbitals, without self-consistency. There is no vibrational energy, substrate or electrode. The learned potential PET-MAD, with an electrostatic term of ours, relaxed 858 arrangements of a face on 1 cut of the crystal, with the inside held, and then 27 whole films. With its steps, r²SCAN+rVV10 relaxed 1 structure. No larger cell was searched, and no other phase unless the film fell into it. Every atom was free, with no symmetry. The other functionals' values are single points on that structure and on its crystal's. By our own marks, a film keeps its phase if at most a twentieth of its middle layers' bonds break, as few are new, and as vectors they lie within 0.42 Å of the crystal's on average. A bond that moves by over 1.2 Å counts as broken.", "known_errors": ["We have no measured energy for this sort of ending.", "The crystals' ionisation energies in HSE06, one-shot or self-consistent, against 9 from photoemission on oxides and GaN: 7% off on average (our mark is 10%), and 3 are too large in size; the changes between them are 71% off (mark 50%), and 24 of 27 go the right way. This missed our marks.", "A search with twice the effort, from another seed, found a lower form, by over 0.02 J/m², in 3 of 34 films with an ending or moved ions that keep their phase. The largest gain was 0.09 J/m², or 8% of their mean surface energy.", "The records give the forms so found, but a film with no such start may have missed as much.", "In PBEsol, Quantum ESPRESSO's energies for each area differ from VASP's by 1.1% on average, in 82 of our bare films.", "On average over the 306 of our bare Hf0.5Zr0.5O2 films that had both, one-shot HSE06 differs from self-consistent HSE06 by 0.2% in the energy for each area, +0.05 eV (+0.6%) in the ionisation energy and +0.13 eV (+2.4%) in the gap."], "thickness_at_the_crystal's_density_nm": 1.45, "r²SCAN+rVV10_phase": "Of the 78 bonds that its middle has as cut, it has broken 0, and it has made 0 new. As vectors they lie 0.06 Å from the crystal's. The coordination there is 6.7. So it keeps its phase.", "energies": {"about": "The film's energy over that of its crystal and the gases, for the area of its two faces, so it's their mean. The cell takes up 4 HF and gives off 2 H2O, as free molecules at 0 K.", "surface_energy_J_per_m2": {"r²SCAN+rVV10": 0.583, "r²SCAN": 0.371, "PBEsol": 0.357, "LDA": 0.475, "one-shot HSE06": 0.299, "spread_as_percent_of_the_main_value": 49}, "the_compound's_usual_phase": "monoclinic (P2₁/c)", "the_film's_energy_over_that_phase's_crystal_and_the_gases_meV_per_cation": {"r²SCAN+rVV10": 174.3, "r²SCAN": 111.0, "PBEsol": 106.4, "LDA": 141.7, "one-shot HSE06": 89.2}, "its_own_crystal's_part_of_that_meV_per_cation": {"r²SCAN+rVV10": 0.4, "r²SCAN": 0.3, "PBEsol": 0.1, "LDA": 0.3, "one-shot HSE06": 0.1}, "coverage": "2.62 × (O replaced by 2 F) per nm²", "energy_of_the_change_from_the_bare_film_eV": {"for": "each (O replaced by 2 F)", "r²SCAN+rVV10": -2.91, "r²SCAN": -2.871, "PBEsol": -2.608, "LDA": -2.777, "one-shot HSE06": -2.728, "methods_agree_on_the_sign": "yes"}}, "r²SCAN+rVV10_stress": {"about": "The film's stress beyond its crystal's, as the mean of its two faces. It's positive where a face would shrink, and x is along the cell's first axis.", "surface_stress_N_per_m": {"xx": -0.74, "yy": 0.9, "xy": 0.33}}, "levels_eV": {"the_top's_vacuum_over_the_bottom's": {"r²SCAN+rVV10": -0.05, "r²SCAN": -0.05, "PBEsol": -0.04, "LDA": -0.04}, "about_the_edges": "Against the vacuum beside each face. The film's own edges are its last filled and first empty levels, wherever in the film they lie. The crystal's edges are those of the bulk, placed by the mean potential at the middle layers' cations, so they leave out surface states and confinement.", "the_film's_own_edges": {"r²SCAN+rVV10": {"top": {"ionisation_energy": 8.26, "electron_affinity": 3.93}, "bottom": {"ionisation_energy": 8.3, "electron_affinity": 3.97}, "gap": 4.33}, "one-shot HSE06": {"top": {"ionisation_energy": 9.02, "electron_affinity": 3.47}, "bottom": {"ionisation_energy": 9.07, "electron_affinity": 3.52}, "gap": 5.55}}, "the_crystal's_edges": {"r²SCAN+rVV10": {"top": {"ionisation_energy": 8.37, "electron_affinity": 4.04}, "bottom": {"ionisation_energy": 8.42, "electron_affinity": 4.09}, "gap": 4.32}, "one-shot HSE06": {"top": {"ionisation_energy": 9.1, "electron_affinity": 3.6}, "bottom": {"ionisation_energy": 9.15, "electron_affinity": 3.64}, "gap": 5.5}}, "change_in_the_crystal's_ionisation_energy_from_the_bare_film_as_the_faces'_mean": {"r²SCAN+rVV10": 2.26, "one-shot HSE06": 2.26, "methods_agree_on_the_sign": "yes"}}, "r²SCAN+rVV10_structure": {"about": "Coordinations are Hoppe's effective ones, with their weighted bond lengths. An anion's charge is Bader's, with its hydrogens'. A face's anions are those down to 1.2 Å under its outer layer of cations.", "space_group_within_0.05_A": "P1", "its_cut_leaves_two_like_faces": true, "the_crystal": {"coordination": 6.7, "bond_A": 2.134, "bader_charge_e": 2.66, "anions": ["4 O on 3 cations at 2.09 Å, -1.31 e", "4 O on 4 cations at 2.20 Å, -1.36 e"]}, "layers_of_cations_from_the_top": {"coordination": [5.8, 6.8, 6.7, 6.7, 6.7, 6.7, 6.7, 5.8], "bond_A": [2.078, 2.134, 2.127, 2.134, 2.133, 2.127, 2.133, 2.077], "bader_charge_e": [2.66, 2.68, 2.66, 2.66, 2.66, 2.66, 2.67, 2.66]}, "spacings_between_them_A": [1.413, 2.17, 1.487, 2.135, 1.487, 2.174, 1.407], "their_changes_from_the_crystal's_percent": [-6.6, 2.8, -1.7, 1.1, -1.7, 3.0, -7.0], "each_face's_anions_and_any_foreign_ones_inside": {"top": ["1 F on 1 cation at 1.91 Å, -0.70 e", "1 F on 2 cations at 2.15 Å, -0.78 e", "4 O on 3 cations at 2.09 Å, -1.29 e"], "bottom": ["1 F on 1 cation at 1.92 Å, -0.70 e", "1 F on 2 cations at 2.14 Å, -0.77 e", "4 O on 3 cations at 2.10 Å, -1.29 e"]}, "cell_A": [[5.269, 0.0, 0.0], [-0.817, 7.249, 0.0], [0.0, 0.0, 30.3]], "fractional_positions": {"F": "0.1103 0.2284 0.7690; 0.5180 0.9088 0.7123; 0.5284 0.8870 0.2894; 0.9046 0.5749 0.2310", "O": "0.3659 0.5231 0.7133; 0.8873 0.5341 0.7117; 0.0380 0.0033 0.6945; 0.7351 0.2408 0.6720; 0.2608 0.3215 0.6480; 0.8979 0.7270 0.6428; 0.3998 0.7379 0.6419; 0.4737 0.0337 0.5968; 0.9707 0.0434 0.5960; 0.6202 0.4328 0.5931; 0.1361 0.5279 0.5705; 0.8266 0.7637 0.5492; 0.3403 0.8552 0.5282; 0.9834 0.2415 0.5248; 0.4851 0.2498 0.5225; 0.5523 0.5492 0.4776; 0.0538 0.5588 0.4750; 0.7017 0.9462 0.4732; 0.2157 0.0409 0.4515; 0.9079 0.2774 0.4295; 0.4233 0.3675 0.4081; 0.0661 0.7570 0.4039; 0.5630 0.7649 0.4036; 0.6353 0.0596 0.3585; 0.1384 0.0730 0.3576; 0.7790 0.4819 0.3525; 0.3026 0.5630 0.3286; 0.0092 0.8032 0.3050; 0.1467 0.2658 0.2884; 0.6696 0.2739 0.2874", "Hf": "0.0759 0.2974 0.7085; 0.6086 0.4948 0.6611; 0.1667 0.8004 0.5870; 0.7015 0.0162 0.5385; 0.2504 0.3157 0.4678; 0.7783 0.5279 0.4181; 0.3234 0.8273 0.3493; 0.8763 0.0558 0.3045", "Zr": "0.1606 0.7448 0.6971; 0.7124 0.9748 0.6513; 0.2576 0.2748 0.5821; 0.7868 0.4875 0.5325; 0.3345 0.7865 0.4623; 0.8692 0.0025 0.4138; 0.4269 0.3080 0.3392; 0.9592 0.5054 0.2911"}}, "run_times": ["a crystal's r²SCAN+rVV10 relaxation in VASP, with steps from PET-MAD, 2 runs (12 atoms): 255 to 263 s each on 16 vCPUs (AMD EPYC).", "a search of the faces with the learned potential PET-MAD, 5 runs (48 to 50 atoms): 187 to 356 s each on 16 vCPUs (AMD EPYC, Intel Xeon).", "a film's r²SCAN+rVV10 relaxation in VASP, with steps from PET-MAD, 2 runs (48 to 50 atoms): 281 to 701 s each on 16 vCPUs (Intel Xeon).", "relaxations with the learned potential PET-MAD, 2 runs (48 to 50 atoms): 29 to 46 s each on 8 vCPUs (AMD EPYC, Intel Xeon).", "a film's single points in VASP, in r²SCAN+rVV10, r²SCAN, PBEsol and the LDA, with Bader's charges by critic2, 2 runs (48 to 50 atoms): 765 to 834 s each on 16 vCPUs (AMD EPYC).", "a film's one-shot HSE06 single point in VASP, after one in r²SCAN+rVV10, 2 runs (48 to 50 atoms): 810 to 888 s each on 16 vCPUs (AMD EPYC).", "a crystal's single points in VASP, in r²SCAN+rVV10, r²SCAN, PBEsol and the LDA, with Bader's charges by critic2 (12 atoms): 167 s on 8 vCPUs (AMD EPYC).", "a crystal's one-shot HSE06 single point in VASP, after one in r²SCAN+rVV10, 3 runs (12 atoms): 180 to 282 s each on 8 vCPUs (AMD EPYC).", "a crystal's single points in VASP, in r²SCAN+rVV10, r²SCAN, PBEsol and the LDA, with Bader's charges by critic2, 2 runs (12 atoms): 261 to 322 s each on 16 vCPUs (AMD EPYC).", "a film's HSE06 single point in VASP, after one in r²SCAN+rVV10 (48 atoms): 5,384 s on 32 vCPUs (AMD EPYC).", "a crystal's HSE06 single point in VASP, after one in r²SCAN+rVV10 (12 atoms): 856 s on 32 vCPUs (AMD EPYC).", "a molecule's r²SCAN+rVV10 relaxation in VASP, and its single points in the other functionals, 2 runs (2 to 3 atoms): 457 to 496 s each on 16 vCPUs (AMD EPYC)."]}